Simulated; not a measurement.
{"formula": "Zr3Cu3C", "space_group": "Fd-3m", "property": "optical response and colour of a metal", "method": {"name": "r²SCAN", "program": "dft", "known_error": "In our tests on 21 metals, its reflectance near 633 nm missed the measured one by 4 percentage points in the median, but by 19 to 28 in copper, TiN and AuAl₂, and in an earlier test by 38 in VN."}, "notes": ["The spectrum is that of independent particles, without local fields or spin–orbit coupling. The free electrons' damping isn't calculated, but taken as 0.1 eV. The transitions between bands are smeared by 0.1 eV, and their lifetimes, which would smooth peaks and dips, are left out.", "A reflectance is a flat surface's at normal incidence, and the colour is that of its mirror reflection in daylight. They and ε are means over polarisations. The film is free-standing and has that mean ε, and the sunlight is AM1.5G. The sphere is far smaller than the wavelength, and a value for a range is a mean over photon energy.", "r²SCAN puts the filled d bands of Cu too high, so any transitions from them begin too low, in a true metal by some tenths of an eV.", "The lowest plasmon is taken as the first energy at which ε₁ rises through zero with an ε₂ under 2, or under 5 if that zero is sharp. The strongest peak of energy loss can lie far higher. Over 8 eV ε₁ often grazes zero, so the plasmon can be many eV wide, and another zero could have counted. Its energy hasn't been tested against measurement."], "values": {"unscreened_plasma_energy_of_free_electrons_eV": 2.3, "lowest_plasmon_eV": 15.7, "interband_onset_eV": null, "reflectance_percent": {"450 nm": 48, "550 nm": 56, "633 nm": 59, "650 nm": 59}, "permittivity_at_633_nm": {"ε1": -4.9, "ε2": 20}, "interband_ε2": {"0.5 eV": 86, "0.75 eV": 59, "1 eV": 46, "1.25 eV": 29, "1.5 eV": 24, "2 eV": 19, "3 eV": 12, "5 eV": 7.4}, "plasmonic_quality_−ε1/ε2_at_633_nm": 0.25, "colour_CIELAB": {"L*": 79, "a*": 1, "b*": 7, "C*": 7}, "sunlight_absorbed_by_an_opaque_piece_percent": 40, "daylight_through_a_10_nm_film_percent": 27, "absorption_of_a_small_sphere_in_water_um2_per_um3": {"400 to 700 nm": 18, "700 to 1350 nm": 5.2}, "mean_interband_ε2_from_800_to_2500_nm": 45}, "structure": {"origin_choice": 2, "cell": {"a": 11.951}, "sites": [["Zr", "48f", 0.43, 0.125, 0.125], ["Cu", "16c", 0, 0, 0], ["Cu", "32e", 0.2034, 0.2034, 0.2034], ["C", "16d", 0.5, 0.5, 0.5]], "relaxed_in": "r²SCAN", "starting_structure": "a calculated one from the Alexandria database"}, "ground_state": {"method": "r²SCAN", "program": "dft", "energy_above_hull_meV_per_atom": 31, "magnetic_order": "none"}, "notes_on_the_results": {"notes": ["The mean ε₁ first rises through zero at 4.75 eV, but with an ε₂ of 7.0 that is too damped to count as a plasmon. The lowest zero that is sharp, or has little loss, is the plasmon at 15.70 eV.", "The mean ε₂ of the transitions between bands is already over 1 at 0.3 eV, the lowest energy that is looked at, so no onset is given. A clear window, in which it stays under 1 just above the plasmon, is looked for only where the plasmon lies under 5 eV.", "The absorption of a small sphere of it in water has no strong, clear peak between 0.5 and 5 eV, but rises to 59 μm² per μm³ by 5 eV. The sphere's plasmon needs ε₁ near −3.5 and a small ε₂."]}, "run_times": {"this_property": ["r²SCAN single point with independent-particle optics (28 atoms, 5×5×5 k-mesh, 385 bands, k·p interpolation between the k-points): 4.9 min on 4 vCPUs (Intel Xeon)."]}}